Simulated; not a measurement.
{"formula": "Rb2Cu2TiS4", "space_group": "P4_2/mcm", "property": "formation and cohesive energy", "units": {"formation energy": "eV per atom", "cohesive energy": "eV per atom"}, "notes": ["The measured volume is a single paper's, mostly at room temperature, and other papers' can differ from it by 1 or 2%.", "These energies are for 0 K, without zero-point motion, and without spin–orbit coupling unless their method names it.", "The starting structure is a measured one from the Crystallography Open Database, with 18 atoms in the primitive cell.", "A method without structure_from relaxed the crystal itself. Its time sums all of its runs on this crystal, with any search of magnetic orders. A method with structure_from starts from that ground state, whose runs its time leaves out, and so does one with relaxed_again_from, which then relaxes the crystal by its own method. Runs on elements and free atoms, which many crystals share, are mostly left out too. Machines differ, so like runs' times can differ severalfold. K-points are counted before symmetry."], "calculated": {"the local density approximation": [{"method": "LDA", "program": "our DFT code", "notes": ["Its PAW files were made for PBE, and in tests two programs' LDA formation energies typically differed by 0.01 eV per atom, and by 0.02 in oxides."], "values": {"formation energy": -1.136}, "volume_above_measured_percent": -7.9, "vCPU_hours": 0.066, "longest_run": "Our DFT code, LDA single point (18 atoms, 32 k-points, spin-polarised): 13 s on 4 vCPUs (AMD EPYC)"}], "GGAs": [{"method": "BLYP", "program": "our DFT code", "values": {"formation energy": -1.139}, "volume_above_measured_percent": 11.0, "vCPU_hours": 0.091, "longest_run": "Our DFT code, BLYP single point with band energies (18 atoms, 18 k-points, bands at 42 k-points): 18 s on 4 vCPUs (AMD EPYC)"}, {"method": "PBE", "program": "VASP 6.6.1", "values": {"formation energy": -1.068}, "volume_above_measured_percent": 3.7}, {"method": "PBE", "program": "our DFT code", "values": {"formation energy": -1.071}, "volume_above_measured_percent": 3.5, "vCPU_hours": 0.076, "longest_run": "Our DFT code, PBE single point (18 atoms, 32 k-points, spin-polarised): 19 s on 4 vCPUs (AMD EPYC)"}, {"method": "PBEsol", "program": "our DFT code", "values": {"formation energy": -1.09}, "volume_above_measured_percent": -3.3, "vCPU_hours": 0.08, "longest_run": "Our DFT code, PBEsol single point (18 atoms, 32 k-points, spin-polarised): 18 s on 4 vCPUs (AMD EPYC)"}, {"method": "PBEsol", "program": "VASP 6.6.1", "values": {"formation energy": -1.088}, "volume_above_measured_percent": -3.3}, {"method": "revPBE", "program": "our DFT code", "values": {"formation energy": -1.023}, "volume_above_measured_percent": 8.7, "vCPU_hours": 0.091, "longest_run": "Our DFT code, revPBE single point (18 atoms, 100 k-points): 14 s on 4 vCPUs (AMD EPYC)"}, {"method": "RPBE", "program": "our DFT code", "values": {"formation energy": -1.019}, "volume_above_measured_percent": 10.4, "vCPU_hours": 0.16, "longest_run": "Our DFT code, RPBE single point with band energies (18 atoms, 18 k-points, bands at 55 k-points): 21 s on 16 vCPUs (AMD EPYC)"}], "GGAs with dispersion forces": [{"method": "BEEF-vdW", "program": "VASP 6.6.1", "values": {"formation energy": -1.096}, "volume_above_measured_percent": 5.9}, {"method": "optB86b-vdW", "program": "VASP 6.6.1", "values": {"formation energy": -1.143}, "volume_above_measured_percent": -1.4}, {"method": "optB88-vdW", "program": "VASP 6.6.1", "values": {"formation energy": -1.187}, "volume_above_measured_percent": 0.1}, {"method": "PBE+D3", "program": "our DFT code", "values": {"formation energy": -1.078}, "volume_above_measured_percent": -2.9, "vCPU_hours": 0.071, "longest_run": "Our DFT code, PBE+D3 single point (18 atoms, 32 k-points, spin-polarised): 16 s on 4 vCPUs (AMD EPYC)"}, {"method": "rev-vdW-DF2", "program": "VASP 6.6.1", "values": {"formation energy": -1.136}, "volume_above_measured_percent": -1.1}, {"method": "revPBE+D3", "program": "our DFT code", "values": {"formation energy": -1.04}, "volume_above_measured_percent": -3.9, "vCPU_hours": 0.074, "longest_run": "Our DFT code, revPBE+D3 single point (18 atoms, 32 k-points, spin-polarised): 19 s on 4 vCPUs (AMD EPYC)"}, {"method": "rVV10", "program": "VASP 6.6.1", "values": {"formation energy": -1.123}, "volume_above_measured_percent": 1.2}, {"method": "vdW-DF-cx", "program": "VASP 6.6.1", "values": {"formation energy": -1.124}, "volume_above_measured_percent": -2.5}, {"method": "vdW-DF2", "program": "VASP 6.6.1", "values": {"formation energy": -1.206}, "volume_above_measured_percent": 9.4}, {"method": "vdW-DF3-opt2", "program": "VASP 6.6.1", "values": {"formation energy": -1.14}, "volume_above_measured_percent": -2.0}], "meta-GGAs": [{"method": "LAK", "program": "VASP 6.6.1", "values": {"formation energy": -1.274}, "volume_above_measured_percent": 3.6, "notes_on_the_results": {"notes": ["Its formation energy is from bcc Rb (space group Im-3m), fcc Cu (space group Fm-3m), ω-Ti (space group P6/mmm, ferrimagnetic in LAK, unlike the real metal; LAK puts this form 16 meV per atom lower than hcp Ti) and orthorhombic S₈ (space group Fddd)."]}}, {"method": "MS2", "program": "VASP 6.6.1", "values": {"formation energy": -1.104}, "volume_above_measured_percent": -0.4}, {"method": "revTPSS", "program": "VASP 6.6.1", "notes": ["In our tests this functional took one or more elements, which it isn't run on, to energies that seem too low by over 0.1 eV per atom. A compound could do the same."], "values": {"formation energy": -1.039}, "volume_above_measured_percent": -0.5}, {"method": "r²SCAN", "program": "our DFT code", "values": {"formation energy": -1.242, "cohesive energy": 4.11}, "volume_above_measured_percent": 0.6, "vCPU_hours": 0.094, "longest_run": "Our DFT code, r²SCAN single point (18 atoms, 32 k-points, spin-polarised): 18 s on 4 vCPUs (AMD EPYC)", "notes_on_the_results": {"notes": ["Its formation energy is from bcc Rb (space group Im-3m), fcc Cu (space group Fm-3m), ω-Ti (space group P6/mmm, lower in r²SCAN than its usual form) and orthorhombic S₈ (space group Fddd)."]}}, {"method": "r²SCAN", "program": "VASP 6.6.1", "values": {"formation energy": -1.247, "cohesive energy": 4.1}, "volume_above_measured_percent": 0.6, "notes_on_the_results": {"notes": ["Its formation energy is from bcc Rb (space group Im-3m), fcc Cu (space group Fm-3m), ω-Ti (space group P6/mmm, lower in r²SCAN than its usual form) and orthorhombic S₈ (space group Fddd)."]}}, {"method": "r²SCAN", "program": "ABINIT 10.8.3", "values": {"formation energy": -1.242}, "volume_above_measured_percent": 1.4, "notes_on_the_results": {"notes": ["Its formation energy is from bcc Rb (space group Im-3m), fcc Cu (space group Fm-3m), ω-Ti (space group P6/mmm, lower in r²SCAN than its usual form) and orthorhombic S₈ (space group Fddd)."]}}, {"method": "r²SCAN+D3", "program": "our DFT code", "values": {"formation energy": -1.24}, "volume_above_measured_percent": -2.3, "vCPU_hours": 0.09, "longest_run": "Our DFT code, r²SCAN+D3 single point (18 atoms, 32 k-points, spin-polarised): 22 s on 4 vCPUs (AMD EPYC)"}, {"method": "r²SCAN+D4", "program": "our DFT code", "values": {"formation energy": -1.229}, "volume_above_measured_percent": -1.0, "vCPU_hours": 0.09, "longest_run": "Our DFT code, r²SCAN+D4 single point (18 atoms, 32 k-points, spin-polarised): 23 s on 4 vCPUs (AMD EPYC)"}, {"method": "r²SCAN+rVV10", "program": "our DFT code", "values": {"formation energy": -1.248, "cohesive energy": 4.26}, "volume_above_measured_percent": -1.9, "vCPU_hours": 0.14, "longest_run": "Our DFT code, r²SCAN+rVV10 single point (18 atoms, 32 k-points, spin-polarised): 23 s on 4 vCPUs (AMD EPYC)", "notes_on_the_results": {"notes": ["Its formation energy is from bcc Rb (space group Im-3m), fcc Cu (space group Fm-3m), ω-Ti (space group P6/mmm, lower in r²SCAN+rVV10 than its usual form) and orthorhombic S₈ (space group Fddd)."]}}], "hybrid functionals": [{"method": "B3LYP", "program": "our DFT code", "values": {}, "volume_above_measured_percent": 8.9, "vCPU_hours": 0.9, "longest_run": "Our DFT code, B3LYP relaxation (18 atoms, 16 k-points, 6 steps): 2.0 min on 16 vCPUs (Intel Xeon)"}, {"method": "HSE06", "program": "our DFT code", "values": {"formation energy": -1.201}, "volume_above_measured_percent": 3.0, "vCPU_hours": 0.42, "longest_run": "Our DFT code, HSE06 relaxation (18 atoms, 16 k-points, 5 steps): 39 s on 16 vCPUs (AMD EPYC)", "notes_on_the_results": {"notes": ["Its formation energy is from bcc Rb (space group Im-3m), fcc Cu (space group Fm-3m), ω-Ti (space group P6/mmm, ferrimagnetic in the lowest state that our search found in HSE06, unlike the real metal; HSE06 puts this form 38 meV per atom lower than hcp Ti) and orthorhombic S₈ (space group Fddd)."]}}, {"method": "HSE06+D3", "program": "our DFT code", "values": {"formation energy": -1.221}, "volume_above_measured_percent": -5.1, "vCPU_hours": 0.61, "longest_run": "Our DFT code, HSE06+D3 relaxation (18 atoms, 16 k-points, 5 steps): 63 s on 16 vCPUs (AMD EPYC)", "notes_on_the_results": {"notes": ["Its formation energy is from bcc Rb (space group Im-3m), fcc Cu (space group Fm-3m), ω-Ti (space group P6/mmm, ferrimagnetic in the lowest state that our search found in HSE06+D3, unlike the real metal; HSE06+D3 puts this form 37 meV per atom lower than hcp Ti) and orthorhombic S₈ (space group Fddd)."]}}, {"method": "HSEsol", "program": "our DFT code", "values": {"formation energy": -1.221}, "volume_above_measured_percent": -1.9, "vCPU_hours": 0.81, "longest_run": "Our DFT code, HSEsol relaxation (18 atoms, 16 k-points, 4 steps): 1.9 min on 16 vCPUs (AMD EPYC)", "notes_on_the_results": {"notes": ["Its formation energy is from bcc Rb (space group Im-3m), fcc Cu (space group Fm-3m), ω-Ti (space group P6/mmm, ferrimagnetic in the lowest state that our search found in HSEsol, unlike the real metal; HSEsol puts this form 27 meV per atom lower than hcp Ti) and orthorhombic S₈ (space group Fddd)."]}}, {"method": "PBE0", "program": "our DFT code", "values": {}, "volume_above_measured_percent": 2.7, "vCPU_hours": 0.51, "longest_run": "Our DFT code, PBE0 relaxation (18 atoms, 16 k-points, 5 steps): 49 s on 16 vCPUs (AMD EPYC)"}, {"method": "r²SCAN0", "program": "our DFT code", "values": {}, "volume_above_measured_percent": 1.1, "vCPU_hours": 0.54, "longest_run": "Our DFT code, r²SCAN0 relaxation (18 atoms, 16 k-points, 4 steps): 55 s on 16 vCPUs (AMD EPYC)"}, {"method": "r²SCANh", "program": "our DFT code", "values": {}, "volume_above_measured_percent": 0.7, "vCPU_hours": 0.49, "longest_run": "Our DFT code, r²SCANh relaxation (18 atoms, 16 k-points, 3 steps): 43 s on 16 vCPUs (AMD EPYC)"}]}, "without_a_value": [{"methods": ["AM05 in VASP"], "why": "It ran, and gave no value of this that we count. Its report says: Elemental S couldn't be calculated in AM05, so there is no formation energy."}, {"methods": ["SCAN in VASP"], "why": "Our set-up doesn't run it."}, {"methods": ["r²SCAN-L in VASP"], "why": "Our set-up doesn't run it."}, {"methods": ["OFR2 in VASP"], "why": "Our set-up doesn't run it."}]}